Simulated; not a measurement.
{"film": "amorphous In–Si oxide (In:Si = 14:1)", "defect": "one added H", "series": "Added H atoms in amorphous In–Si oxide (In:Si = 14:1), from site to site", "method": "Plane-wave PAW DFT in our DFT code, at the one k-point (¼, ¼, ¼) and at the film's own fixed lattice. r²SCAN found the structures, with the middle of a smooth cutoff at 330 eV in the searches and then at 540 eV. HSE06, DD-PBE0 and HISS are single points at those structures, at 510 eV. DD-PBE0 has 1/ε∞ = 0.252 of exact exchange, by the film's calculated ε∞, and HISS is a double range-separated hybrid. An even number of electrons was relaxed without spin, and then tested for a lower magnetic state in r²SCAN, but in the hybrids only at saddles with a narrow gap. \"HSE06, relaxed\" is no single point, but has each structure converged again in HSE06. At each charge DFT relaxed starting structures about the site, and for a full shell that stayed there a learned potential proposed more. The lowest form at the site was taken, which needn't be the lowest in the cell. Where hops were searched, it then settled, step by step, into any lower minimum that it reaches with its electrons kept, either over less than 0.2 eV or, if that minimum is no hop away, by a way no higher than its lowest hop. Values are for the settled form unless they say otherwise. H was searched throughout one sphere, of radius 3.5 Å about an O, so its forms lie at different places. At +1 it's a hydroxyl. At −1 it was searched as H⁻ on metal, and separately as a hydroxyl beside two electrons that metals trap within 4.2 Å of the H, and a level takes the lower of those in each method unless it says otherwise. That second search mostly began by drawing two metals together as the O between them made way, or by making room for a lone pair on any Sn, Sb or Ge. It had no learned potential, hops or settling, so how fast its form arises is unknown, and charge 0 wasn't started from it. A hop moves an O or H by over 1.5 Å to another site, or changes what an H is bonded to. It keeps any trapped electrons at every minimum and saddle on its way, and in r²SCAN has a barrier back of at least 0.15 eV. Its barrier is r²SCAN's highest saddle over the start, with no zero-point energy or correction for images. Where it has several, those within 0.1 eV of that one were tested too, and some lower ones, as where its prefactor is large. Its rate adds the waiting time over any of them that lengthens the wait by a quarter or more in some method. An untested one may still be the slowest. A rate is along that one way, and counts no time in any minimum but the start. A hop's end may fall further. A single hop may be undone, so these aren't the activation energies of diffusion. Climbing-image nudged elastic bands (NEBs) ran towards the likeliest neighbouring minima. A saddle was sought at each hump, and any that converged was relaxed down both sides, until saddles, or NEBs with no hump, joined the two ends, or a few rounds had run. The lowest hops found are given, with each sort of end in turn. Rates are from harmonic transition-state theory with quantum modes and no thermal expansion, times Skodje and Truhlar's tunnelling factor for a parabolic barrier. A prefactor is one saddle's rate divided by exp(−barrier/kT), so it includes the zero-point energy, which the barrier leaves out. Every method's rate has r²SCAN's prefactor, in which any other mode within 15 cm⁻¹ of zero counts as 15. The modes are the whole cell's, at the lower cutoff. Structures and charges are r²SCAN's. A metal counts as bonded to O and to H within 2.65 and 2.45 Å for In and 2.15 and 1.95 Å for Si. A bond to O is broken or made if it passes that by 0.15 Å on both sides. Coordinates are in Å from the O, the vacant site, the H or the middle of two H.", "film's_making": "The film is modelled by 6 cubic and periodic cells of 152 atoms, with no surface and no hydrogen of their own. They're fully oxidised (In at +3, Si at +4), so no cation dopes them, and they have no carriers. A learned potential cooled each from a melt, at 30 K/ps from 1,900 to 700 K, at no pressure. Its cations began mixed at random, and cells so small can't show whether they would separate. 1 more of this film's cells was dropped for beginning to crystallise. r²SCAN relaxed the cells to zero pressure, though a cube keeps a shear stress, mostly of 1 to 2 GPa, and aged them: it put a vacancy (neutral, and +2) or a proton at each O, or a hydride beside each metal atom, relaxed, undid that and relaxed again, and kept forms that were over 0.04 eV lower with no O–O or metal–metal bond. A wider search can still find lower ones. A sputtered or ALD film isn't made so, and its structure may differ.", "known_errors": "A random sample of defects was repeated, across some tens of amorphous oxides of In or Sn with various other cations. At the same structures, 55 r²SCAN barriers differed in VASP by 0.04 eV (root mean square; 5% of their mean). Against the RPA at the same structures, 227 barriers differed by 14% of their mean in r²SCAN, 8% in HSE06, 7% in DD-PBE0 and 18% in HISS (root mean squares). On average r²SCAN's were 7% lower, and HISS's 7% higher. The following tests are of the same methods in amorphous In–Ga–Zn oxides, and not in this film. At 34 sites r²SCAN's search was repeated with twice the effort and another seed. Of their 50 lowest barriers, 37 stayed within 0.05 eV. The rest moved by a median of 24%, and three several-fold, mostly as the defect began in another form. At the full cutoff and with opposite finite differences, 12 hops' r²SCAN prefactors moved by 0.08 of a decade (root mean square; 20%), but the harmonic approximation itself wasn't tested. Converged again in cells eight times as large, in r²SCAN at the lower cutoff, 61 barriers moved by 0.10 eV (root mean square; 12% of their mean), and most where the defect rearranges the film widely. Nine more had saddles whose filled level lay over r²SCAN's conduction edge or within 0.3 eV of it, and at least four of those ionised. Even with their electrons kept at the defect, the nine fell by 25% on average (17% in HSE06 at those structures), and two by over 75%. ", "lab_check": "Nothing that this method gives for defects in this film has been checked against measurements. Against six measured amorphous oxides with Sn or Mg, HSE06's gaps were on average 31% too narrow, and HISS's and DD-PBE0's 12 and 15% off (root mean squares). What follows is of the same method in oxides of In, Ga and Zn alone. We found no measurement of single hops in a film, or of H⁻'s, so only H⁺'s long-range diffusion was tested. For H⁺ in crystalline In₂O₃, HSE06's diffusivity at 450 °C was 6 times the measured one, within our bar of 30 times, but its activation energy was 44% (0.21 eV) too high, which misses our bar of 25%. In amorphous InGaZnO₄, HSE06's diffusivity (a geometric mean of eight cells) was off from four measured ones by a factor of 12 (from the logarithms' root mean square), within the bar of 30, being about 12 times too low at 100 °C and 19 times too high at 400. Its activation energy was 54% (0.44 eV) over the slope through those four, which misses the bar of 25%, and the other methods' were 46 to 68% over. The search was widened after the first comparison, in which HSE06 had a factor of 14 and 61%. The four are from one study, by way of a later paper's figure, of films rich in H whose ratio we took to be 1:1:1, and don't lie on one line: deuterium's slope up to 200 °C is 0.89 eV, and H's from 300 °C is 1.29. In crystalline ZnO, where we set no bar as measured slopes disagree, HSE06's diffusivity at 300 °C was about 85 times two measured ones, which traps may lower. Models of films' anneals and transistors' drift that were built on like calculations have missed their tests against measurements.", "cell": {"atoms": "In56 Si4 O92", "side_Å": 12.56, "film's_density_g/cm³": 6.66}, "site": "cell 1, site 74, an O that was chosen at random, apart from its cell's others", "charges": [{"charge": "+1", "start": {"hydrogen_is": "a hydroxyl", "hydrogen": [{"nearest_O_Å": 0.975, "next_O_Å": 2.1, "between_those_O_Å": 2.69, "nearest_O's_metals": "In at 2.23 Å (7 O), In at 2.26 Å (6 O), In at 2.29 Å (6 O)", "Bader_charge_e": 0.58}]}, "search": "17 relaxations at neighbouring places, 32 NEBs and 38 saddles", "hops": [{"hop": "the proton moves to another O", "saddles_on_the_way": 1, "H_moves_Å": [1.05], "film's_change": {"furthest_move": "In by 0.27 Å"}, "saddle": {"its_unstable_mode_moves_most": "H", "hydrogen": [{"nearest_O_Å": 1.189, "next_O_Å": 1.28, "between_those_O_Å": 2.39, "nearest_O's_metals": "In at 2.16 Å (4 O), In at 2.25 Å (6 O), In at 2.29 Å (6 O)", "Bader_charge_e": 0.59}], "atoms_within_3.5_Å_of_the_moving_H_xyz": "H 0.00 0.00 0.00; O 0.45 0.95 -0.55; O -0.89 -0.91 0.08; In -0.50 -0.41 -2.06; O -0.19 0.81 2.25; In -0.83 2.16 0.71; O 0.92 -1.99 -1.49; In -1.94 -0.71 1.98; O 2.94 -0.23 0.78; In -0.41 -3.05 0.00; In 2.65 1.58 -0.50; In 2.60 -2.01 -0.16; O -2.44 0.82 -2.24; In 2.14 0.57 2.61", "imaginary_wavenumber_cm⁻¹": 1049}, "end": {"hydrogen_is": "a hydroxyl", "hydrogen": [{"nearest_O_Å": 0.983, "next_O_Å": 1.98, "between_those_O_Å": 2.66, "nearest_O's_metals": "In at 2.25 Å (4 O), In at 2.31 Å (6 O), In at 2.32 Å (6 O)", "Bader_charge_e": 0.59}]}, "end_over_the_start_eV": {"r²SCAN": 0.26, "HSE06": 0.24, "DD-PBE0": 0.25, "HISS": 0.26, "HSE06, relaxed": 0.24}, "barrier_eV": {"r²SCAN": 0.45, "HSE06": 0.46, "DD-PBE0": 0.47, "HISS": 0.54, "HSE06, relaxed": 0.47}, "barrier's_range_across_methods": {"eV": 0.1, "percent_of_their_mean": 20}, "zero-point_change_eV": -0.12, "rates": {"100 °C": {"prefactor_THz": 230.0, "log10_of_the_rate_per_second": {"r²SCAN": 8.3, "HSE06": 8.1, "DD-PBE0": 8.0, "HISS": 7.0, "HSE06, relaxed": 8.1}, "range_in_decades": 1.3, "H's_rate_over_D's": 4.2}, "250 °C": {"prefactor_THz": 70.0, "log10_of_the_rate_per_second": {"r²SCAN": 9.5, "HSE06": 9.4, "DD-PBE0": 9.3, "HISS": 8.6, "HSE06, relaxed": 9.4}, "range_in_decades": 0.9, "H's_rate_over_D's": 2.9}, "400 °C": {"prefactor_THz": 38.0, "log10_of_the_rate_per_second": {"r²SCAN": 10.2, "HSE06": 10.1, "DD-PBE0": 10.0, "HISS": 9.5, "HSE06, relaxed": 10.1}, "range_in_decades": 0.7, "H's_rate_over_D's": 2.3}}}, {"hop": "the proton moves to another O", "saddles_on_the_way": 1, "H_moves_Å": [0.84], "film's_change": {"furthest_move": "O by 0.47 Å", "bonds_broken": "1 In–O"}, "saddle": {"its_unstable_mode_moves_most": "H", "hydrogen": [{"nearest_O_Å": 1.227, "next_O_Å": 1.23, "between_those_O_Å": 2.4, "nearest_O's_metals": "In at 2.20 Å (4 O), In at 2.33 Å (6 O), In at 2.40 Å (7 O)", "Bader_charge_e": 0.59}], "atoms_within_3.5_Å_of_the_moving_H_xyz": "H 0.00 0.00 0.00; O 0.15 0.81 0.91; O -0.68 -0.71 -0.74; In -1.87 -0.48 1.12; In -0.49 2.40 -0.47; O 0.75 1.49 -1.86; In -0.15 -0.15 -2.81; O -0.74 -2.49 1.31; In -0.17 -2.83 -0.84; In 2.35 0.79 1.67; O 1.18 -1.79 -2.34; O 3.18 0.01 -0.14; O -3.30 0.11 -0.63; O -1.17 -0.39 3.15", "imaginary_wavenumber_cm⁻¹": 1081}, "end": {"hydrogen_is": "a hydroxyl", "hydrogen": [{"nearest_O_Å": 0.989, "next_O_Å": 1.8, "between_those_O_Å": 2.62, "nearest_O's_metals": "In at 2.29 Å (4 O), In at 2.37 Å (6 O), In at 2.46 Å (7 O)", "Bader_charge_e": 0.59}]}, "end_over_the_start_eV": {"r²SCAN": 0.31, "HSE06": 0.24, "DD-PBE0": 0.24, "HISS": 0.21, "HSE06, relaxed": 0.23}, "barrier_eV": {"r²SCAN": 0.5, "HSE06": 0.47, "DD-PBE0": 0.48, "HISS": 0.51, "HSE06, relaxed": 0.46}, "barrier's_range_across_methods": {"eV": 0.05, "percent_of_their_mean": 11}, "zero-point_change_eV": -0.12, "rates": {"100 °C": {"prefactor_THz": 620.0, "log10_of_the_rate_per_second": {"r²SCAN": 8.0, "HSE06": 8.4, "DD-PBE0": 8.3, "HISS": 7.9, "HSE06, relaxed": 8.6}, "range_in_decades": 0.7, "H's_rate_over_D's": 4.4}, "250 °C": {"prefactor_THz": 180.0, "log10_of_the_rate_per_second": {"r²SCAN": 9.4, "HSE06": 9.7, "DD-PBE0": 9.6, "HISS": 9.3, "HSE06, relaxed": 9.8}, "range_in_decades": 0.5, "H's_rate_over_D's": 3.0}, "400 °C": {"prefactor_THz": 95.0, "log10_of_the_rate_per_second": {"r²SCAN": 10.2, "HSE06": 10.4, "DD-PBE0": 10.4, "HISS": 10.1, "HSE06, relaxed": 10.5}, "range_in_decades": 0.4, "H's_rate_over_D's": 2.4}}}, {"hop": "the proton moves to another O", "saddles_on_the_way": 1, "H_moves_Å": [1.08], "film's_change": {"furthest_move": "O by 1.06 Å", "move_over_0.5_Å": "2 O", "bonds_broken": "2 In–O", "bonds_made": "1 In–O"}, "saddle": {"its_unstable_mode_moves_most": "H", "hydrogen": [{"nearest_O_Å": 1.182, "next_O_Å": 1.33, "between_those_O_Å": 2.51, "nearest_O's_metals": "In at 2.08 Å (5 O), In at 2.19 Å (6 O), In at 2.26 Å (6 O)", "Bader_charge_e": 0.61}], "atoms_within_3.5_Å_of_the_moving_H_xyz": "H 0.00 0.00 0.00; O 1.14 0.27 0.13; O -1.23 -0.42 -0.27; O -0.87 1.40 1.80; O -0.34 1.92 -1.53; In 2.00 -1.46 -0.63; O 0.35 -1.57 -2.01; In -0.99 0.12 -2.40; In -0.95 -2.60 -0.46; In 1.47 1.08 2.13; In -2.47 -0.21 1.51; In 1.79 2.09 -1.04; In -1.42 2.61 0.11; O -1.48 -2.27 1.71; O 0.98 -3.15 0.29; O 1.55 -0.87 2.97", "imaginary_wavenumber_cm⁻¹": 936}, "end": {"hydrogen_is": "a hydroxyl", "hydrogen": [{"nearest_O_Å": 0.993, "next_O_Å": 1.94, "between_those_O_Å": 2.91, "nearest_O's_metals": "In at 2.11 Å (5 O), In at 2.20 Å (6 O), In at 2.34 Å (6 O)", "Bader_charge_e": 0.62}]}, "end_over_the_start_eV": {"r²SCAN": 0.5, "HSE06": 0.46, "DD-PBE0": 0.46, "HISS": 0.43, "HSE06, relaxed": 0.44}, "barrier_eV": {"r²SCAN": 0.76, "HSE06": 0.76, "DD-PBE0": 0.77, "HISS": 0.85, "HSE06, relaxed": 0.74}, "barrier's_range_across_methods": {"eV": 0.11, "percent_of_their_mean": 14}, "zero-point_change_eV": -0.12, "rates": {"100 °C": {"prefactor_THz": 320.0, "log10_of_the_rate_per_second": {"r²SCAN": 4.3, "HSE06": 4.2, "DD-PBE0": 4.1, "HISS": 3.0, "HSE06, relaxed": 4.5}, "range_in_decades": 1.4, "H's_rate_over_D's": 2.9}, "250 °C": {"prefactor_THz": 120.0, "log10_of_the_rate_per_second": {"r²SCAN": 6.8, "HSE06": 6.8, "DD-PBE0": 6.7, "HISS": 5.9, "HSE06, relaxed": 6.9}, "range_in_decades": 1.0, "H's_rate_over_D's": 2.4}, "400 °C": {"prefactor_THz": 69.0, "log10_of_the_rate_per_second": {"r²SCAN": 8.2, "HSE06": 8.2, "DD-PBE0": 8.1, "HISS": 7.5, "HSE06, relaxed": 8.3}, "range_in_decades": 0.8, "H's_rate_over_D's": 2.1}}}]}, {"charge": "−1", "start": {"hydrogen_is": "H on metal", "hydrogen": [{"nearest_O_Å": 2.428, "its_metals": "In at 1.74 Å (5 O)", "Bader_charge_e": -0.38}]}, "search": "22 relaxations at neighbouring places, 12 NEBs and 15 saddles", "ionising": "It can give electrons to the conduction band, as it becomes a hydroxyl. In r²SCAN the lowest such way found has its top 0.78 eV over the start. That is only an upper bound, and has no rate, since the band lies well over its true edge at this k-point. That way is lower than any hop that was found at this charge, so in r²SCAN it would probably ionise first.", "hops": [{"hop": "H moves among the metals", "saddles_on_the_way": 1, "at_the_highest": "a rearrangement on the way", "H_moves_Å": [2.52], "film's_change": {"furthest_move": "O by 1.43 Å", "move_over_0.5_Å": "2 O", "bonds_broken": "2 In–O", "bonds_made": "2 In–O"}, "saddle": {"its_unstable_mode_moves_most": "O", "hydrogen": [{"nearest_O_Å": 2.523, "its_metals": "In at 1.87 Å (5 O), In at 2.26 Å (5 O)", "Bader_charge_e": -0.46}], "moving_O's_metals": "In at 2.05 Å (6 O), In at 2.10 Å (6 O), In at 2.18 Å (7 O)", "atoms_within_3.5_Å_of_the_moving_O_xyz": "O 0.00 0.00 0.00; In 0.37 1.60 -1.22; In -1.57 -1.35 0.36; In 1.25 0.12 1.78; O -0.62 -1.04 2.27; O 2.17 1.60 0.26; H -0.73 -0.36 -2.59; In -1.95 2.07 0.72; O -0.07 3.03 0.34; O -1.94 1.85 -1.48; O 2.02 -1.89 1.45; O -3.17 0.28 0.38; O -0.35 -3.19 0.45; In 2.41 -2.10 -0.59; O 1.49 0.85 -2.88", "imaginary_wavenumber_cm⁻¹": 103}, "end": {"hydrogen_is": "H on metal", "hydrogen": [{"nearest_O_Å": 2.534, "its_metals": "In at 1.87 Å (5 O), In at 2.21 Å (5 O)", "Bader_charge_e": -0.45}]}, "end_over_the_start_eV": {"r²SCAN": 1.11, "HSE06": 1.2, "DD-PBE0": 1.21, "HISS": 1.39, "HSE06, relaxed": 1.2}, "barrier_eV": {"r²SCAN": 1.28, "HSE06": 1.3, "DD-PBE0": 1.3, "HISS": 1.38, "HSE06, relaxed": 1.29}, "barrier's_range_across_methods": {"eV": 0.1, "percent_of_their_mean": 8}, "zero-point_change_eV": -0.01, "rates": {"100 °C": {"prefactor_THz": 19.0, "log10_of_the_rate_per_second": {"r²SCAN": -4.0, "HSE06": -4.2, "DD-PBE0": -4.3, "HISS": -5.4, "HSE06, relaxed": -4.2}, "range_in_decades": 1.4, "H's_rate_over_D's": 1.1}, "250 °C": {"prefactor_THz": 18.0, "log10_of_the_rate_per_second": {"r²SCAN": 0.9, "HSE06": 0.8, "DD-PBE0": 0.7, "HISS": -0.1, "HSE06, relaxed": 0.8}, "range_in_decades": 1.0, "H's_rate_over_D's": 1.0}, "400 °C": {"prefactor_THz": 18.0, "log10_of_the_rate_per_second": {"r²SCAN": 3.7, "HSE06": 3.5, "DD-PBE0": 3.5, "HISS": 2.9, "HSE06, relaxed": 3.6}, "range_in_decades": 0.8, "H's_rate_over_D's": 1.0}}, "notes": ["In HISS there is little or no barrier back, so the end wouldn't last."]}]}], "note_on_the_runs": "A run of rough relaxations has up to four, with the time of all and the steps of the longest.", "run_times": ["rough r²SCAN relaxations of a search, in our DFT code, 11 runs (153 atoms): 110 to 843 s each on 4 vCPUs (AMD EPYC, Intel Xeon).", "rough r²SCAN bands, with their saddles and descents, in our DFT code, 44 runs (153 atoms): 207 to 5,093 s each on 4 vCPUs (AMD EPYC, Intel Xeon).", "r²SCAN saddle search and single point, in our DFT code, 5 runs (153 atoms): 179 to 614 s each on 8 vCPUs (AMD EPYC, Intel Xeon).", "single points in HSE06, DD-PBE0, HISS, with the search for lower states, in our DFT code, 8 runs (153 atoms): 35 to 50 s each on one H100.", "HSE06 saddle search and single point, in our DFT code, 4 runs (153 atoms): 27 to 28 s each on one H100.", "r²SCAN relaxation and single point, in our DFT code, 4 runs (153 atoms): 191 to 373 s each on 8 vCPUs (Intel Xeon).", "HSE06 relaxation and single point, in our DFT code, 4 runs (153 atoms): 20 to 23 s each on one H100.", "the whole cell's rough r²SCAN force constants, by finite differences, in our DFT code, 4 runs (153 atoms): 2,524 to 3,610 s each on 16 vCPUs (AMD EPYC).", "the whole cell's rough r²SCAN force constants, by finite differences, in our DFT code, 2 runs (153 atoms): 144 to 147 s each on one H100."]}